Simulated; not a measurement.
{"formula": "Tl3Ca2HgF9", "space_group": "P-3m1", "property": "band gap", "method": {"name": "HSE06, without phonons or spin–orbit coupling, but for the values that name the coupling", "program": "dft"}, "notes": ["The change that spin–orbit coupling makes to the gap is from HSE06 made self-consistent with it.", "In our tests on five halides of Tl or Pb, HSE06's gap with the coupling was 0.4 to 1.0 eV narrower than the measured one."], "structure": {"cell": {"a": 6.331, "c": 7.741}, "sites": [["Tl", "1a", 0, 0, 0], ["Tl", "2d", "1/3", "2/3", 0.3597], ["Ca", "2d", "1/3", "2/3", 0.8417], ["Hg", "1b", 0, 0, 0.5], ["F", "3e", 0.5, 0, 0], ["F", "6i", 0.1727, 0.8273, 0.6643]], "relaxed_in": "r²SCAN", "starting_structure": "a calculated one from the Alexandria database"}, "values": {"band_gap_eV": 5.16, "gap_type": "indirect, but nearly direct", "valence_top_at": "M", "conduction_bottom_at": "L", "least_direct_gap_eV": 5.17, "least_direct_gap_at": "L", "band_gap_with_spin_orbit_eV": 5.03, "gap_type_with_spin_orbit": "indirect", "least_direct_gap_with_spin_orbit_eV": 5.06}, "ground_state": {"method": "r²SCAN", "program": "dft", "energy_above_hull_meV_per_atom": 54, "band_gap_eV": 4.04, "band_gap_with_spin_orbit_eV": 3.8, "magnetic_order": "none"}, "notes_on_the_results": {"on_the_method": {"known_error": "In our tests on ten ionic halides to which it gave 4 to 6 eV, HSE06 was 1.1 to 2.6 eV narrower than the measured band gap."}}, "run_times": {"this_property": ["HSE06 single point with band energies, 2 runs (15 atoms, 18 k-points): 15 s (bands at 2 k-points) and 28 s (bands at 3 k-points) on 16 vCPUs (Intel Xeon).", "HSE06+SOC single point with band energies (15 atoms, 18 k-points, bands at 2 k-points): 4.0 min on 16 vCPUs (Intel Xeon).", "Together these used 76 vCPU-minutes."]}}